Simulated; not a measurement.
{"formula": "SrAl12O19", "space_group": "P6_3/mmc", "property": "Seebeck coefficient against doping and temperature", "of": {"carriers": "electrons"}, "method": {"name": "Boltzmann equation at a constant relaxation time, on HSE06's bands with spin–orbit coupling, as our own script fitted them to its levels and r²SCAN's", "program": "The DFT code and BoltzTraP2 26.3.1", "known_error": "In our only tests with gaps over 1 eV in r²SCAN, on three oxides and TiCoSb, whose gaps reach 2.2 eV, it fell short of all 14 measured coefficients, typically by a third. Our checks add no k-points between the lines that a note describes, so a value can occasionally be off by several times what they show, above all where many bands cross near an edge, as in a supercell."}, "notes": ["Each mass is that of one parabolic band with as many electrons and the same conductivity or Seebeck coefficient.", "The values without an axis are for grains of all orientations side by side.", "While one sign of carrier conducts, the coefficient depends on how the relaxation time changes with energy, and not on its length. The second set of values has scattering in proportion to the density of states, which in doped crystals missed measurements by more, nearly always falling short, and sometimes had the wrong sign.", "The highest power factor is sought among the dopings of 10¹⁷ to 10²¹ per cm³ that give the coefficient the carriers' own sign, and leave the Fermi level within 0.5 eV of the gap.", "Doping only moves the Fermi level in the static crystal's bands, which is crude at 10²¹ per cm³. Phonon drag and polarons are left out, and whether the crystal can be so doped or so heated isn't calculated.", "The remaining notes are on the crystal's structure and ground state.", "The gap in r²SCAN is typically 20 to 30% too narrow, by our tests."], "structure": {"cell": {"a": 5.572, "c": 21.923}, "sites": [["Sr", "2c", "1/3", "2/3", 0.25], ["Al", "2a", 0, 0, 0], ["Al", "2b", 0, 0, 0.25], ["Al", "4f", "1/3", "2/3", 0.5284], ["Al", "4f", "1/3", "2/3", 0.6906], ["Al", "12k", 0.1682, 0.3364, 0.1088], ["O", "4e", 0, 0, 0.1495], ["O", "4f", "1/3", "2/3", 0.0543], ["O", "6h", 0.8184, 0.6368, 0.25], ["O", "12k", 0.1548, 0.3096, 0.552], ["O", "12k", 0.4976, 0.9952, 0.1482]], "relaxed_in": "r²SCAN", "starting_structure": "a calculated one from the Materials Project"}, "values": {"net_doping_per_cm3": [1e+18, 1e+19, 1e+20, 1e+21], "seebeck_coefficient_microvolt_per_K": {"300 K": [-386, -197, -61, null], "600 K": [-477, -282, -112, null], "900 K": [-530, -333, -151, null]}, "seebeck_coefficient_with_scattering_by_density_of_states_microvolt_per_K": {"300 K": [-339, -155, -35, null], "600 K": [-426, -232, -71, null], "900 K": [-477, -281, -105, null]}, "seebeck_coefficient_by_axis_microvolt_per_K": {"a": {"300 K": [-387, -198, -64, null], "600 K": [-481, -286, -119, null], "900 K": [-538, -341, -161, null]}, "c": {"300 K": [-383, -194, null, null], "600 K": [null, null, null, null], "900 K": [null, null, null, null]}}, "conductivity_over_relaxation_time_1e18_per_ohm_m_s": {"300 K": [0.064, 0.63, 5.9, null], "600 K": [0.061, 0.61, 5.7, null], "900 K": [0.058, 0.57, 5.4, null]}, "conductivity_over_relaxation_time_by_axis_1e18_per_ohm_m_s": {"a": {"300 K": [0.07, 0.69, 6.6, null], "600 K": [0.068, 0.68, 6.5, null], "900 K": [0.066, 0.66, 6.4, null]}, "c": {"300 K": [0.052, 0.52, null, null], "600 K": [null, null, null, null], "900 K": [null, null, null, null]}}, "fermi_level_above_the_conduction_band_bottom_eV": {"300 K": [-0.05, 0.02, 0.17, null], "600 K": [-0.16, -0.03, 0.15, null], "900 K": [-0.29, -0.1, 0.13, null]}, "conductivity_mass_in_electron_masses": {"300 K": [0.44, 0.44, 0.48, null], "600 K": [0.46, 0.46, 0.5, null], "900 K": [0.49, 0.49, 0.52, null]}, "seebeck_mass_in_electron_masses": {"300 K": [0.43, 0.43, 0.45, null], "600 K": [0.44, 0.44, 0.45, null], "900 K": [0.44, 0.44, 0.44, null]}, "highest_power_factor_over_relaxation_time_1e10_W_per_m_K2_s": {"300 K": 2.7, "600 K": 7.4, "900 K": 12}, "doping_at_that_power_factor_per_cm3": {"300 K": 3e+19, "600 K": 7e+19, "900 K": 1e+20}, "seebeck_coefficient_at_that_power_factor_microvolt_per_K": {"300 K": -129, "600 K": -139, "900 K": -148}, "gap_of_these_bands_eV": 6.55}, "ground_state": {"method": "r²SCAN", "program": "dft", "energy_above_hull_meV_per_atom": 0, "magnetic_order": "none"}, "notes_on_the_results": {"notes": ["The bands are r²SCAN's, corrected by a fit to HSE06's own levels at 32 k-points. Near the edges the fit misses a point that is left out of it by about 1 meV, on average.", "The bands have a gap of 6.55 eV, against a gap of 5.56 eV in r²SCAN with spin–orbit coupling.", "The sums count the calculated bands' states within 1.2 eV of the band edges, with BoltzTraP2's limit on the Fermi function's argument (fd._FD_XMAX) set to 60. For the second set, our script finds the mean squared velocity at each energy in bins of 0.005 meV, on up to eight randomly shifted k-meshes.", "BoltzTraP2 interpolated the bands from 117 k-points that symmetry leaves distinct, and misses further points near the edges by about 1 meV. The crystal's lattice planes lie up to 21.9 Å apart, so each k-point near a band edge was put on a line of 16 across the zone, at right angles to those planes. As a check, the sums were repeated with lines of half as many, and with a Fourier series that is smoother from one line to the next, each time with other random shifts. That changes the given tables of Seebeck coefficients and conductivities by 4% or less, with a coefficient's size taken as at least 86 μV/K and at most 500. Any that it changes by over 5%, or doesn't give, is null, as is an axis's coefficient wherever its conductivity is. So is any mass or power factor that rests on one, or itself changes by over 10%, or whose best doping isn't settled.", "A Seebeck coefficient is also null where the Fermi level would lie over 0.5 eV beyond the gap, which wasn't calculated."]}, "run_times": {"this_property": ["r²SCAN+SOC single point with band energies, 6 runs (64 atoms, 32 k-points): from 36 s (bands at 3 k-points) to 4.1 min (bands at 46 k-points) on 16 vCPUs, summing to 11 min.", "Gaussian-process model of a hybrid's correction to the bands, 3 runs: 2 s each on 4 vCPUs (AMD EPYC), summing to 6 s.", "HSE06+SOC single point with band energies, 5 runs (64 atoms, 9 k-points, light settings): from 9.6 min to 15 min (both of those: bands at 6 k-points) on 8 vCPUs (AMD EPYC), summing to 63 min.", "BoltzTraP2, band interpolation and Boltzmann transport, 3 runs (64 atoms, 20 bands): from 11 s (65 irreducible k-points) to 28 s (117 irreducible k-points) on 4 vCPUs (AMD EPYC), summing to 58 s.", "Together these used 11 vCPU-hours."]}}